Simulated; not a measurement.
{"formula": "Sc5ZrRh6", "space_group": "Cmmm", "property": "optical response and colour of a metal", "method": {"name": "r²SCAN", "program": "dft", "known_error": "In our tests on 21 metals, its reflectance near 633 nm missed the measured one by 4 percentage points in the median, but by 19 to 28 in copper, TiN and AuAl₂, and in an earlier test by 38 in VN."}, "notes": ["The spectrum is that of independent particles, without local fields or spin–orbit coupling. The free electrons' damping isn't calculated, but taken as 0.1 eV. The transitions between bands are smeared by 0.1 eV, and their lifetimes, which would smooth peaks and dips, are left out.", "A reflectance is a flat surface's at normal incidence, and the colour is that of its mirror reflection in daylight. They and ε are means over polarisations. The film is free-standing and has that mean ε, and the sunlight is AM1.5G. The sphere is far smaller than the wavelength, and a value for a range is a mean over photon energy. The dip is the lowest clear local minimum from 390 to 750 nm, and its place is only rough.", "The lowest plasmon is taken as the first energy at which ε₁ rises through zero with an ε₂ under 2, or under 5 if that zero is sharp. The strongest peak of energy loss can lie far higher. Over 8 eV ε₁ often grazes zero, so the plasmon can be many eV wide, and another zero could have counted. Its energy hasn't been tested against measurement."], "structure": {"cell": {"a": 4.559, "b": 13.674, "c": 6.464}, "sites": [["Sc", "2a", 0, 0, 0], ["Sc", "4i", 0, 0.3332, 0], ["Sc", "4j", 0, 0.3311, 0.5], ["Zr", "2d", 0, 0, 0.5], ["Rh", "4l", 0, 0.5, 0.2526], ["Rh", "8n", 0, 0.1653, 0.25]], "relaxed_in": "r²SCAN", "starting_structure": "a calculated one from the Alexandria database"}, "values": {"unscreened_plasma_energy_of_free_electrons_eV": 4.54, "least_unscreened_plasma_energy_over_polarisations_eV": 4.3, "polarisation_of_plasmon_and_onset": "none, as they are those of the mean ε", "lowest_plasmon_eV": 11.18, "interband_onset_eV": null, "reflectance_percent": {"450 nm": 31, "550 nm": 39, "633 nm": 54, "650 nm": 55}, "permittivity_at_633_nm": {"ε1": -4.4, "ε2": 12}, "dip_in_reflectance": {"wavelength_nm": 420, "reflectance_percent": 30}, "interband_ε2": {"0.5 eV": 56, "0.75 eV": 36, "1 eV": 30, "1.25 eV": 23, "1.5 eV": 17, "2 eV": 11, "3 eV": 7.0, "5 eV": 13}, "plasmonic_quality_−ε1/ε2_at_633_nm": 0.38, "colour_CIELAB": {"L*": 71, "a*": 8, "b*": 13, "C*": 15}, "sunlight_absorbed_by_an_opaque_piece_percent": 44, "daylight_through_a_10_nm_film_percent": 44, "width_of_hyperbolic_range_eV": 0.0, "absorption_of_a_small_sphere_in_water_um2_per_um3": {"400 to 700 nm": 20, "700 to 1350 nm": 6.6}, "mean_interband_ε2_from_800_to_2500_nm": 30}, "ground_state": {"method": "r²SCAN", "program": "dft", "energy_above_hull_meV_per_atom": 8, "magnetic_order": "none"}, "notes_on_the_results": {"notes": ["The free electrons' plasma energy is 4.54 eV (4.7 along a, 4.6 along b and 4.3 along c). The mean ε₁ first rises through zero at 2.24 eV, but with an ε₂ of 8.5 that is too damped to count as a plasmon. The lowest zero that is sharp, or has little loss, is the plasmon at 11.18 eV.", "Up to 8 eV, the mean ε₂ of the transitions between bands has a local peak of 25 at 4.3 eV. It is already over 1 at 0.3 eV, the lowest energy that is looked at, so no onset is given. A clear window, in which it stays under 1 just above the plasmon, is looked for only where the plasmon lies under 5 eV.", "Between 0.5 and 5 eV, a small sphere of it in water absorbs with its most prominent peak at 2.19 eV, where its cross-section for each volume is 25 μm² per μm³ and ε is −0.94 + 8.6i. By 5 eV that cross-section has risen further, to 37. The sphere's plasmon needs ε₁ near −3.5 and a small ε₂."]}, "run_times": {"this_property": ["r²SCAN single point with independent-particle optics (12 atoms, 320 k-points, 80-point k-mesh for the optics, 207 bands, k·p interpolation between the k-points): 2.8 min on 4 vCPUs (Intel Xeon)."]}}